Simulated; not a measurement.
{"formula": "LaPtO3", "space_group": "C2/m", "property": "band gap", "method": {"name": "HSE06, without phonons or spin–orbit coupling, but for the values that name the coupling", "program": "dft", "known_error": "We have no test on such crystals, and in our tests on nine compounds of Pd, Pt or Ir without moments, none an oxide, fluoride or chloride, HSE06 missed the measured gap by 0.3 eV on average, either way."}, "notes": ["The change that spin–orbit coupling makes to the gap is from HSE06 made self-consistent with it."], "values": {"band_gap_eV": 2.47, "gap_type": "direct", "valence_top_at": "Γ", "conduction_bottom_at": "Γ", "least_direct_gap_eV": 2.47, "band_gap_with_spin_orbit_eV": 2.5, "least_direct_gap_with_spin_orbit_eV": 2.5}, "structure": {"cell": {"a": 10.749, "b": 5.36, "c": 5.025, "beta": 109.89}, "sites": [["La", "4i", 0.2314, 0, 0.7198], ["Pt", "2a", 0, 0, 0], ["Pt", "2d", 0, 0.5, 0.5], ["O", "4i", 0.3107, 0, 0.2221], ["O", "8j", 0.0835, 0.2471, 0.3115]], "relaxed_in": "r²SCAN", "starting_structure": "a calculated one from the Alexandria database"}, "ground_state": {"method": "r²SCAN", "program": "dft", "energy_above_hull_meV_per_atom": 52, "band_gap_eV": 1.19, "band_gap_with_spin_orbit_eV": 1.21, "magnetic_order": "none"}, "run_times": {"this_property": ["HSE06 single point with band energies (10 atoms, 135 k-points, bands at 4 k-points): 21 s on 16 vCPUs (AMD EPYC).", "HSE06 single point (10 atoms, 30 k-points): 6 s on 16 vCPUs (AMD EPYC).", "HSE06+SOC single point (10 atoms, 30 k-points): 34 s on 16 vCPUs (AMD EPYC).", "Together these used 16 vCPU-minutes."]}}